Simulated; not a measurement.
{"formula": "V4Co2N", "space_group": "Fd-3m", "property": "Bader charges", "method": {"name": "r²SCAN, with Bader's analysis of the density", "program": "our DFT code", "known_error": "In our tests on over 100 crystals, our DFT code's and VASP's mean charges of an element differed by 0.01 e in the median, and by about 0.3 e at most, in perchlorates, where our DFT code's match a calculation with all the electrons."}, "notes": ["Sites are numbered by element in the order of the structure's list, and are given only where an element's atoms differ by 0.05 e or more.", "A Bader charge is not an oxidation state: in a salt it's usually smaller, and in an alloy it also counts how the atoms share the space.", "Our own script averages the atoms' charges, and gives any maximum of the density on a bond between two like atoms of a non-metal or metalloid to those atoms.", "Electrons between the atoms, as in an electride, count as an atom's unless the density has a maximum there.", "The remaining notes are on the crystal's structure and ground state.", "r²SCAN can give a metal moments that are too large, or that the real one lacks, and can choose the wrong order."], "values": {"mean_charges_e": {"V": 0.98, "Co": -1.07, "N": -1.76}, "charges_of_unlike_sites_e": {"V1": 0.78, "V2": 1.04}, "mean_basin_volumes_Å3": {"V": 10.1, "Co": 14.0, "N": 9.8}}, "structure": {"origin_choice": 2, "cell": {"a": 10.775}, "sites": [["V", "16c", 0, 0, 0], ["V", "48f", 0.4396, 0.125, 0.125], ["Co", "32e", 0.2083, 0.2083, 0.2083], ["N", "16d", 0.5, 0.5, 0.5]], "relaxed_in": "r²SCAN", "starting_structure": "a calculated one from the Materials Project"}, "ground_state": {"method": "r²SCAN", "program": "our DFT code", "energy_above_hull_meV_per_atom": 3, "magnetic_order": "ferromagnetic"}, "run_times": {"this_property": ["Our DFT code, r²SCAN single point with Bader charges (28 atoms, 8×8×8 k-mesh, spin-polarised): 65 s on 16 vCPUs (AMD EPYC)."]}}